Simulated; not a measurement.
{"title": "Diffusion of Cd through TiC, by C vacancies", "series": ["Cd in conducting carbides, on a non-metal's site", "Guests in TiC, on the C site"], "method": "Plane-wave PAW DFT in our DFT code, in a neutral periodic cell of the ideal crystal, of fixed size, at 0 K, with no zero-point energy or spin–orbit coupling. The learned potential PET-OMat-S 1.0 proposed starting structures, and gives none of the values. r²SCAN relaxed them with quicker settings: a 2×2×2 k-mesh, a smearing of 0.2 eV, coarser grids, larger cores for a host's late metals, and plane waves that fade out around 390 eV. r²SCAN's energies are single points at those structures, on a 6×6×6 mesh (interpolated from a coarser one) with that cutoff at 390 eV and a search for lower electronic and magnetic states, and are extrapolated from a smearing of 0.1 eV to none. PBEsol, RPBE and optB86b-vdW gave single points on the coarse mesh, with spin only where r²SCAN has moments and with those structures stretched to each one's own lattice, and take r²SCAN's correction for the mesh.", "search": "The potential found 11 forms and tried 72 paths between them. r²SCAN then made 11 relaxations, screened the saddles that could matter by single points, and made 2 climbing-image elastic bands, from bent starts. No saddle's vibrations were calculated. The search allows one vacancy, within 5.6 Å of the guest, and at most one host atom on a wrong site, so it leaves out clusters of vacancies. This is diffusion through the perfect lattice, while in a real film grain boundaries are often much faster.", "definitions": "The migration barrier is the highest saddle of the lowest path found on which the guest can travel without end, over the defect's lowest form. The pair has to travel as a whole, so the vacancy must also get round the guest, or leave it and come back. A binding energy is positive where the two attract. The activation energies are the highest saddle over the lone guest on its site, with and without the cost of making the vacancy, and hold at low temperature while few guests are paired. But where a vacancy costs less than the binding energy, most guests on these sites are paired in equilibrium, so the one with equilibrium vacancies counts from the pair, and equals the migration barrier. Clusters aren't allowed for. A guest that prefers another sort of site has to pay that difference too. A removed host atom goes to a reservoir at either of two limits. Each is where the host meets that pure element (hexagonal close-packed Ti; diamond) or, if that comes first, where the other element's vacancies cost nothing. Each method has its own limits, which are named as in r²SCAN. These are outer bounds, which ignore antisites, the host's other compounds and any that the guest would form. A relaxation volume is by how much the defect would swell a free crystal, and directions are on the conventional cell's three axes.", "known_errors": "Against measurements, the main method's activation energies with equilibrium vacancies, taken at a pure element's chemical potential or midway between the two and not at these records' narrower limits, were 51% off on average (2.25 eV, and at worst 101% too high, for Mo in MoSi₂) for 10 cases in TiC, ZrC, NbC, NiAl, MoSi₂, TiSi₂, CoSi₂ and TiN, and 9 were too high. That misses our mark for the values. The other functionals erred alike. The cell's size and the search's limits explain a part. The rest, which wasn't tested, is probably that real samples are off stoichiometry, and diffuse by clusters of defects or along boundaries. So diffusion in a real film may be many decades faster. The barrier wasn't checked apart from the other terms. In tests, a final mesh 1.6 times as dense moved 9 barriers by 0.01 eV on average (0.4% of their size, and 0.03 eV at most), and 21 vacancies' formation energies by 0.03 eV on average (1.4% of their size, and 0.13 eV at most). Cells of twice the size moved 14 barriers by 0.09 eV on average (3.0% of their size, and 0.39 eV at most), and 12 vacancies' formation energies by 0.07 eV on average (2.3% of their size, and 0.29 eV at most). VASP in our DFT code's place moved 7 barriers by 0.01 eV on average (0.3% of their size, and 0.02 eV at most), and 4 vacancies' formation energies by 0.01 eV on average (0.3% of their size, and 0.02 eV at most). The search can miss a lower path or form. Of 53 routes that a test searched again, twice as hard and with other potentials, 4 ended with a saddle or a resting form over 0.1 eV lower, and 2 with one that much higher, by up to 23% of the barrier. Binding energies are less sure in proportion. The denser mesh moved 7 of them by 0.03 eV on average (9% of their size, and 0.06 eV at most), and the larger cells moved 10 by 0.04 eV (10%, and 0.14 eV at most).", "host": {"name": "TiC", "structure": "rock salt", "space_group": "Fm-3m (225)", "r²SCAN lattice constants, Å": [4.328, 4.328, 4.328], "r²SCAN bulk modulus, GPa": 263, "supercell": "128 sites, at least 12.24 Å from their images", "formation energy, eV per atom": {"r²SCAN": -1.04, "PBEsol": -0.93, "RPBE": -0.88, "optB86b-vdW": -0.97}, "r²SCAN mean Bader charges, e": {"Ti": 1.79, "C": -1.79}, "r²SCAN chemical potentials, in eV from the pure elements'": {"Ti-rich (where C vacancies cost nothing)": {"Ti": -1.29, "C": -0.8}, "C-rich": {"Ti": -2.09, "C": 0.0}}}, "values": {"migration barrier, eV": {"r²SCAN": 3.2, "PBEsol": 3.1, "RPBE": 2.92, "optB86b-vdW": 3.15}, "vacancy's formation energy, eV": {"against pure C": {"r²SCAN": 0.8, "PBEsol": 0.67, "RPBE": 0.5, "optB86b-vdW": 0.86}, "Ti-rich (where C vacancies cost nothing)": {"r²SCAN": 0.0, "PBEsol": 0.0, "RPBE": 0.0, "optB86b-vdW": 0.0}, "C-rich": {"r²SCAN": 0.8, "PBEsol": 0.67, "RPBE": 0.5, "optB86b-vdW": 0.86}}, "activation energy with equilibrium vacancies, eV": {"Ti-rich (where C vacancies cost nothing)": {"r²SCAN": 3.2, "PBEsol": 3.1, "RPBE": 2.92, "optB86b-vdW": 3.15}, "C-rich": {"r²SCAN": 3.87, "PBEsol": 3.64, "RPBE": 3.29, "optB86b-vdW": 3.89}}, "binding energy of the lowest pair, eV": {"r²SCAN": 0.13, "PBEsol": 0.13, "RPBE": 0.13, "optB86b-vdW": 0.13}, "activation energy at a fixed concentration of vacancies, eV": {"r²SCAN": 3.07, "PBEsol": 2.97, "RPBE": 2.79, "optB86b-vdW": 3.02}, "r²SCAN binding energy of a pair 5.3 Å apart, eV": 0.13, "the path's highest hop that moves the guest": {"in which": "the guest moves 2.86 Å", "its top over the lowest pair, eV": {"r²SCAN": 1.96, "PBEsol": 1.99, "RPBE": 1.88, "optB86b-vdW": 2.03}}, "directions": "That barrier is for travel in all three dimensions.", "agreement": "r²SCAN, PBEsol, RPBE and optB86b-vdW put the migration barrier from 2.92 to 3.20 eV, a spread of 9% of r²SCAN's value."}, "rates": {"about": "Each is log₁₀ of a rate in s⁻¹, as ν exp(−E/kT) with that functional's energy. ν is 18 THz, the frequency in a sine-shaped well of the limiting hop's r²SCAN height, length and mass. That leaves out the entropy and the number of equivalent hops, which can add two or more decades, and an error of 0.1 eV is 0.75 decades at 400 °C.", "one pair's passages over the highest saddle": {"100 °C": {"r²SCAN": -29.9, "PBEsol": -28.6, "RPBE": -26.1, "optB86b-vdW": -29.3}, "400 °C": {"r²SCAN": -10.7, "PBEsol": -9.9, "RPBE": -8.6, "optB86b-vdW": -10.3}, "800 °C": {"r²SCAN": -1.8, "PBEsol": -1.3, "RPBE": -0.4, "optB86b-vdW": -1.5}}}, "the lowest form, in r²SCAN": {"form": "The guest is on a site of C, 0.03 Å from its centre. Empty site: C (5.3 Å from the guest).", "guest's nearest atoms' distances, Å": {"Ti": [2.45, 2.46, 2.46, 2.46, 2.46, 2.47], "C": [3.04, 3.04, 3.05, 3.05, 3.05, 3.06, 3.06, 3.06, 3.07, 3.07, 3.08, 3.08]}, "guest's moment, μB": 0.0, "relaxation volume, Å³": 17.5, "atoms around the guest (x y z from it, Å)": "Ti 0.01 0.01 2.45; Ti -0.02 2.46 -0.04; Ti 2.46 -0.02 -0.04; Ti -2.46 0.00 -0.03; Ti 0.00 -2.46 -0.03; Ti 0.00 0.00 -2.47; C -2.16 0.00 2.13; C 0.00 -2.16 2.13; C 0.01 2.16 2.15; C 2.16 0.01 2.15; C 2.16 2.16 -0.01; C -2.16 -2.16 -0.03; C -2.17 2.16 -0.03; C 2.16 -2.17 -0.03; C -2.16 0.00 -2.19; C 0.00 -2.16 -2.19; C 0.00 2.16 -2.19; C 2.16 0.00 -2.19"}, "the highest saddle, in r²SCAN": {"on a hop in which": "an atom of C moves 1.86 Å", "that atom's nearest atoms' distances, Å": {"C": [1.93], "Ti": [1.99, 2.04, 2.12], "Cd": [2.29]}, "guest's nearest atoms' distances, Å": {"C": [2.29, 2.86], "Ti": [2.44, 2.45, 2.46, 2.47, 2.47, 2.47]}, "guest's Bader charge, e": -0.15, "guest's Bader volume, Å³": 15.8, "guest's moment, μB": 0.0, "relaxation volume, Å³": 21.9, "atoms around the guest (x y z from it, Å)": "C 1.63 1.48 0.65; Ti -0.13 2.44 -0.04; Ti -0.06 -0.04 -2.45; Ti -0.07 -0.08 2.46; Ti -0.05 -2.46 0.00; Ti 2.45 -0.23 -0.11; Ti -2.47 -0.02 0.02; C 2.05 0.16 1.99; C -0.04 2.14 -2.11; C 2.12 -0.03 -2.17; C -0.05 -2.15 2.19; C -2.19 2.15 0.03; C -0.05 -2.20 -2.16; C 2.12 -2.24 0.00; C -2.21 -0.02 -2.16; C -2.20 0.00 2.18; C -2.22 -2.19 0.01"}, "path": {"about": "Energies here are r²SCAN's with the quicker settings, over form A, which is the lowest with the final ones. These hops can be repeated without end, and each round advances the guest by 1.53 Å along [1 1 0] on average.", "forms": {"A": {"energy, eV": 0.0, "form": "The guest is on a site of C, 0.03 Å from its centre. Empty site: C (5.3 Å from the guest)."}, "B": {"energy, eV": 0.28, "form": "The guest is on a site of C, 0.1 Å from its centre. Empty site: C (3.0 Å from the guest)."}, "C": {"energy, eV": 2.7, "form": "The guest is on a site of C, 0.11 Å from its centre. Empty or shared sites: C (3.2 Å from the guest), C (3.2 Å from the guest). An atom of C (2.2 Å from the guest) lies off the sites, 1.47 Å from an atom of C."}}, "hops": [{"from": "B", "to": "C", "in which": "an atom of C moves 1.86 Å", "top, eV": 3.16}, {"from": "C", "to": "B", "in which": "an atom of C moves 1.86 Å", "top, eV": 3.16}, {"from": "B", "to": "B", "in which": "the guest moves 2.86 Å", "top, eV": 1.96}]}, "run_times": ["r²SCAN relaxation of the perfect supercell, in our DFT code (128 atoms): 61 s on 16 vCPUs (AMD EPYC).", "r²SCAN single points at the full cutoff, on the fine mesh with a search for lower electronic states, and on the coarse mesh, in our DFT code, 2 runs (127 to 128 atoms): 346 to 355 s each on 32 vCPUs (AMD EPYC).", "single points in PBEsol, RPBE, optB86b-vdW, in our DFT code, 2 runs (127 to 128 atoms): 92 to 114 s each on 8 vCPUs (AMD EPYC).", "relaxations of a reference crystal or molecule in each functional, in our DFT code, 8 runs (2 to 8 atoms): 4 to 20 s each on 8 vCPUs (AMD EPYC, AMD EPYC 9755, Intel Xeon 6975P-C).", "a search for forms and paths with the learned potential PET-OMat-S 1.0, which only proposes structures (127 atoms): 868 s on 8 vCPUs (Intel Xeon).", "a stretch of the search for the lowest path, which is many r²SCAN relaxations and elastic bands, in our DFT code (127 atoms): 65 s on one H100.", "r²SCAN single points at the full cutoff, on the fine mesh with a search for lower electronic states, and on the coarse mesh, in our DFT code, 4 runs (127 to 128 atoms): 27 to 47 s each on one H100.", "single points in PBEsol, RPBE, optB86b-vdW, in our DFT code, 2 runs (127 to 128 atoms): 10 to 25 s each on one H100.", "a search for single sites' forms with the learned potential PET-OMat-S 1.0, which only proposes structures, 2 runs (127 to 128 atoms): 94 to 354 s each on 4 vCPUs (AMD EPYC).", "r²SCAN relaxations of one site, in our DFT code, 2 runs (127 to 128 atoms): 51 to 82 s each on 8 vCPUs (AMD EPYC, AMD EPYC 9755)."]}